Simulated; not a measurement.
{"formula": "Mn3Cr3O8", "space_group": "C2/m", "property": "Bader charges", "method": {"name": "r²SCAN+U (U = 1.7 eV on Mn and 1 eV on Cr), with Bader's analysis of the density", "program": "our DFT code", "known_error": "In our tests on over 100 crystals, our DFT code's and VASP's mean charges of an element differed by 0.01 e in the median, and by about 0.3 e at most, in perchlorates, where our DFT code's match a calculation with all the electrons."}, "notes": ["Sites are numbered by element in the order of the structure's list, and are given only where an element's atoms differ by 0.05 e or more.", "A Bader charge is not an oxidation state: in a salt it's usually smaller, and in an alloy it also counts how the atoms share the space.", "Our own script averages the atoms' charges, and gives any maximum of the density on a bond between two like atoms of a non-metal or metalloid to those atoms.", "The remaining notes are on the crystal's structure and ground state.", "In our tests on oxides, the gap in r²SCAN with a U missed measured ones by 0.5 eV on average, and was about as often too wide as too narrow.", "r²SCAN+U can choose the wrong magnetic order, or give one to a crystal that really has none.", "With a U, an order of the d orbitals can distort a crystal far more than it really does."], "caution": "The crystal's structure or ground state is in some doubt; see the notes after the results.", "structure": {"cell": {"a": 10.342, "b": 5.977, "c": 5.905, "beta": 123.6}, "sites": [["Mn", "2a", 0, 0, 0], ["Mn", "4i", 0.3796, 0, 0.1235], ["Cr", "2c", 0, 0, 0.5], ["Cr", "4f", 0.25, 0.25, 0.5], ["O", "4i", 0.2326, 0, 0.7088], ["O", "4i", 0.2538, 0, 0.2843], ["O", "8j", 0.0177, 0.2195, 0.2602]], "relaxed_in": "r²SCAN+U (U = 1.7 eV on Mn and 1 eV on Cr)", "starting_structure": "a calculated one from the Materials Project"}, "values": {"mean_charges_e": {"Mn": 1.61, "Cr": 1.85, "O": -1.3}, "charges_of_unlike_sites_e": {"Mn1": 1.81, "Mn2": 1.5}, "mean_basin_volumes_Å3": {"Mn": 10.5, "Cr": 7.8, "O": 12.2}}, "ground_state": {"method": "r²SCAN+U", "program": "our DFT code", "energy_above_hull_meV_per_atom": 10, "magnetic_order": "ferrimagnetic"}, "notes_on_the_results": {"notes": ["The remaining notes are on the crystal's structure and ground state.", "The crystal's relaxation began in space group R-3m with 14 atoms in the primitive cell, and didn't keep that symmetry.", "Against the structure on which the magnetic orders were first compared, the lowest one's relaxation strains the crystal by up to 2.2% and shifts atoms by up to 0.12 Å."]}, "run_times": {"this_property": ["Our DFT code, r²SCAN+U single point with Bader charges (14 atoms, 294 k-points, spin-polarised): 41 s on 16 vCPUs (AMD EPYC)."]}}